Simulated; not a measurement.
{"formula": "Ba3U2NpO9", "space_group": "C2/m", "property": "band gap", "method": {"name": "HSE06, without phonons or spin–orbit coupling", "program": "dft", "known_error": "We have no test on such magnets, and in our tests on four magnetic dioxides of actinides HSE06 missed the measured gap by 0.3 eV on average."}, "notes": ["Whether the gap is direct is judged in the zone of the magnetic cell, which is twice as large as the crystal's primitive cell and folds its bands.", "HSE06 with spin–orbit coupling isn't set up here for magnets.", "Spin–orbit coupling, which is left out, splits a partly filled f shell, and may change this gap markedly.", "The remaining notes are on the crystal's structure and ground state.", "A partly filled 5f shell has several states in r²SCAN, and a calculation can end in one that is up to 0.1 eV per atom above the lowest, with another gap and another ranking of the magnetic orders. An order of the 5f electrons can distort a crystal far more here than it really does: in our tests it strained a cubic one by 3.5%.", "The ground state's moments on uranium and neptunium are the spins alone, without the orbital moments that spin–orbit coupling brings. The real moments on uranium and neptunium, and their order, may be quite different, or they may vanish.", "An order of f orbitals can distort a crystal far more here than it really does.", "r²SCAN puts the filled 5f levels of neptunium too high and the empty ones too low, so the real gap may be much wider than r²SCAN's, as it was by 1.5 to 2 eV in our tests of three dioxides.", "r²SCAN+U can choose the wrong magnetic order, or give one to a crystal that really has none."], "structure": {"cell": {"a": 10.789, "b": 6.259, "c": 7.745, "beta": 90.51}, "sites": [["Ba", "2a", 0, 0, 0], ["Ba", "4i", 0.3357, 0, 0.3173], ["U", "4i", 0.3377, 0, 0.8258], ["Np", "2c", 0, 0, 0.5], ["O", "2b", 0, 0.5, 0], ["O", "4e", 0.25, 0.25, 0], ["O", "4i", 0.1956, 0, 0.6135], ["O", "8j", 0.0504, 0.2481, 0.3091]], "relaxed_in": "r²SCAN+U (U = 1 eV on uranium)", "starting_structure": "a calculated one from the Alexandria database"}, "values": {"band_gap_eV": 2.16, "gap_type": "indirect", "least_direct_gap_eV": 2.19, "band_gap_with_spin_orbit_eV": null, "sizes_of_the_largest_moments_within_atomic_spheres_μB": {"Np": 2.6, "U": 1.63}}, "ground_state": {"method": "r²SCAN+U", "program": "dft", "energy_above_hull_meV_per_atom": 33, "band_gap_eV": 1.04, "magnetic_order": "antiferromagnetic"}, "notes_on_the_results": {"notes": ["The remaining notes are on the crystal's structure and ground state.", "The crystal's relaxation began in space group P-3m1 with 15 atoms in the primitive cell, and didn't keep that symmetry."]}, "run_times": {"this_property": ["HSE06 single point with band energies, 2 runs (30 atoms, 24 k-points, bands at 4 k-points, spin-polarised): 16 to 24 min each on 32 vCPUs (Intel Xeon).", "PBEsol+U single point, 2 runs (30 atoms, 9 k-points, spin-polarised): 1.7 to 7.2 min each on 4 vCPUs (Intel Xeon).", "PBEsol+U search for the lowest filling of the orbitals (30 atoms, 9 k-points, spin-polarised, light settings): 6.2 min on 4 vCPUs (Intel Xeon).", "Together these used 22 vCPU-hours."]}}